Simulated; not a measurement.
{"formula": "LaCu8Al4", "space_group": "I4/mmm", "property": "relaxed structure and formation energy", "method": {"name": "r²SCAN", "program": "dft", "known_error": "On alloys and other crystals with few anions or none in our tests, it missed measured formation enthalpies by 0.05 eV per atom and volumes by 1.5% on average. Its competing phases and elements may have used any of our builds. Put on one zero, their energies agreed within 0.13 meV per atom in nine of ten, but about one magnetic run in fifty ended in another state."}, "notes": ["A learned potential took the relaxation's first steps, and DFT finished it. No distortion of lower symmetry was looked for, except any that an order of spins or orbitals brings, so the crystal may be unstable against one.", "The hull is built from a list of measured and predicted phases of these elements, in the same method. Most of those were relaxed by a learned potential and then loosely by DFT, which in a few left the potential's cell as it was.", "In our tests the cohesive energies of 22 transition metals missed by 0.4 eV per atom on average, and a compound carries its elements' errors in proportion.", "The states at the Fermi level are averaged over about 0.1 eV.", "A label such as Cu1 counts that element's sites, in the structure's order.", "The formation energy is relative to double hcp La, fcc Cu and fcc Al.", "Our list of phases has no other structure of this formula, so none was compared."], "structure": {"cell": {"a": 8.641, "c": 5.05}, "sites": [["La", "2a", 0, 0, 0], ["Cu", "8i", 0.3545, 0, 0], ["Cu", "8j", 0.2703, 0.5, 0], ["Al", "8f", 0.25, 0.25, 0.25]], "relaxed_in": "r²SCAN", "before_relaxation": {"source": "a guess, made by putting other elements into a known structure and scaling its cell", "space_group": "I4/mmm", "cell": {"a": 8.749, "c": 4.993}, "sites": [["La", "2a", 0, 0, 0], ["Cu", "8i", 0.3458, 0, 0], ["Cu", "8j", 0.2809, 0.5, 0], ["Al", "8f", 0.25, 0.25, 0.25]]}}, "values": {"formation_energy_eV_per_atom": -0.215, "energy_above_hull_meV_per_atom": 124, "cohesive_energy_eV_per_atom": 4.02, "band_gap_eV": 0.0, "states_at_fermi_level_per_eV_per_atom": 0.4, "unenhanced_sommerfeld_coefficient_mJ_per_K2_per_mol_of_atoms": 0.94, "density_g_per_cm3": 6.65, "volume_Å3_per_atom": 14.5, "magnetic_order": "none", "dimensions_of_bonding": 3, "is_polar": false, "nearest_neighbours_Å": {"Cu–Al": 2.51, "Cu–Cu": 2.51, "La–Cu": 3.06}, "neighbours": {"La": "12 Cu (4 at 3.06 and 8 at 3.21 Å) and 8 Al at 3.31 Å", "Cu1": "9 Cu (5 at 2.51 to 2.75 and 4 at 3.09 Å), 4 Al at 2.66 Å and 1 La at 3.06 Å", "Cu2": "4 Al at 2.51 Å, 6 Cu (2 at 2.65, 2 at 2.75 and 2 at 2.81 Å) and 2 La at 3.21 Å [distorted icosahedron]", "Al": "8 Cu (4 at 2.51 and 4 at 2.66 Å), 2 Al at 2.53 Å and 2 La at 3.31 Å [icosahedron]"}, "lowest_mixture_of_other_formulas": [{"formula": "LaCu9Al4", "space_group": "I4/mcm", "share_of_atoms": 0.832, "formation_energy_eV_per_atom": -0.324, "structure_is_by_analogy": true}, {"formula": "LaCu6Al5", "space_group": "Fddd", "share_of_atoms": 0.126, "formation_energy_eV_per_atom": -0.406, "structure_is_by_analogy": true}, {"formula": "La2Cu5Al5", "space_group": "Pmmm", "share_of_atoms": 0.042, "formation_energy_eV_per_atom": -0.451, "structure_is_from": "Alexandria"}], "energy_above_that_mixture_meV_per_atom": 124}, "notes_on_the_results": {"notes": ["No lower state came from starting with parallel spins."]}, "run_times": {"relaxation_and_ground_state": ["The learned potential PET-MAD, first guess at the structure, which DFT may not use (13 atoms): 13 s on 4 vCPUs (Intel Xeon).", "r²SCAN single point, 5 runs (13 atoms): from 8 s (160 k-points, light settings) to 27 s (160 k-points, spin-polarised, light settings) on 4 vCPUs, summing to 73 s.", "r²SCAN relaxation (13 atoms, 180 k-points, 5 steps): 5 s on 16 vCPUs (AMD EPYC).", "r²SCAN single point with band energies (13 atoms, 256 k-points, bands at 140 k-points): 14 s on 16 vCPUs (AMD EPYC).", "Together these used 11 vCPU-minutes."]}}